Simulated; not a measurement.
{"formula": "CoAl3O6", "space_group": "R3", "property": "band gap under pressure", "method": {"name": "r²SCAN+U (U = 2.3 eV on Co), from cells of slightly less and more volume with the shape and atoms relaxed, at 0 K", "program": "dft", "known_error": "In our tests of r²SCAN on nine mostly stiff crystals without moments, the gap's dE/d ln V was on average 1.0 eV from the measured one and its dE/dP 7 meV per GPa, though a soft crystal's error per GPa can be many times that."}, "notes": ["The remaining notes are on the crystal's structure and ground state.", "In a compound of low-spin Fe, Co or Ni without moments, the gap in r²SCAN+U can be too wide as well as too narrow."], "values": {"gap_slope_with_pressure_meV_per_GPa": 10.7, "gap_slope_with_log_volume_eV": -2.77, "least_direct_gap_slope_with_log_volume_eV": -2.84, "hydrostatic_bulk_modulus_GPa": 259}, "structure": {"cell": {"a": 4.764, "c": 12.998}, "sites": [["Co", "3a", 0, 0, 0], ["Al", "3a", 0, 0, 0.199], ["Al", "3a", 0, 0, 0.4934], ["Al", "3a", 0, 0, 0.6947], ["O", "9b", 0.0267, 0.6692, 0.7626], ["O", "9b", 0.0315, 0.3612, 0.2616]], "relaxed_in": "r²SCAN+U (U = 2.3 eV on Co)", "starting_structure": "a calculated one, made by putting other elements into a structure from the Materials Project or the Crystallography Open Database and relaxing it with the learned potential PET-OMat"}, "ground_state": {"method": "r²SCAN+U", "program": "dft", "energy_above_hull_meV_per_atom": 23, "band_gap_eV": 3.35, "magnetic_order": "none"}, "notes_on_the_results": {"notes": ["With 2% less and more volume (steps of 0.02 in ln V), and the shape and atoms relaxed, the pressure changes by +5.40 and −4.97 GPa, which is a bulk modulus of 259 GPa. Each 1% of volume changes a by 0.32% and c by 0.35%.", "The r²SCAN+U gap changes by +55 meV when squeezed and by −55 meV when stretched, so dE/d ln V is −2.77 eV and dE/dP is 10.7 meV per GPa.", "The least direct gap changes by +57 meV when squeezed and by −57 meV when stretched, so its dE/d ln V is −2.84 eV and its dE/dP is 10.9 meV per GPa."]}, "run_times": {"this_property": ["r²SCAN+U relaxation in a fixed cell, 5 runs (10 atoms, 448 k-points): from 9 s (2 steps) to 18 s (5 steps) on 16 vCPUs (AMD EPYC), summing to 60 s.", "r²SCAN+U single point with band energies, 3 runs (10 atoms, 448 k-points, bands at 43 k-points): 13 to 14 s each on 4 vCPUs (AMD EPYC), summing to 40 s.", "Together these used 19 vCPU-minutes."]}}